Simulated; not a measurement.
{"formula": "Ag2PbCuF8", "space_group": "P-1", "property": "relaxed structure and formation energy", "method": {"name": "r²SCAN", "program": "dft", "known_error": "On oxides and halides in our tests, it missed measured formation enthalpies by 0.07 eV per atom and volumes by 1% on average. Its competing phases and elements may have used any of our builds. Put on one zero, their energies agreed within 0.13 meV per atom in nine of ten, but about one magnetic run in fifty ended in another state."}, "notes": ["A learned potential took the relaxation's first steps, and DFT finished it. No distortion of lower symmetry was looked for, except any that an order of spins or orbitals brings, so the crystal may be unstable against one.", "The values with spin–orbit coupling rest on a further run, with no atom moved and the spins started along c. All the others leave it out. In our tests on four compounds of Pb, formation energies lay 0.12 eV per atom below measured enthalpies on average without the coupling, and 0.03 below with it.", "The hull is built from a list of measured and predicted phases of these elements, in the same method. Most of those were relaxed by a learned potential and then loosely by DFT, which in a few left the potential's cell as it was.", "In our tests the cohesive energies of 22 transition metals missed by 0.4 eV per atom on average, and a compound carries its elements' errors in proportion.", "Without spin–orbit coupling, which lowers free atoms of Tl, Pb, Bi and Po, the cohesive energy is too high.", "A label such as F1 counts that element's sites, in the structure's order.", "The formation energy is relative to fcc Ag, fcc Pb, fcc Cu and F₂ molecules.", "Our list of phases has no other structure of this formula, so none was compared.", "Its gap is called direct or indirect in the zone of the magnetic cell, which is twice as large as the crystal's primitive cell and folds its bands.", "r²SCAN can choose the wrong magnetic order, or give one to a crystal that really has none."], "caution": "Some of these results are doubtful; see the notes after them.", "structure": {"cell": {"a": 4.741, "b": 5.214, "c": 7.189, "alpha": 82.87, "beta": 90.47, "gamma": 87.94}, "sites": [["Ag", "2i", 0.4776, 0.4781, 0.2708], ["Pb", "1a", 0, 0, 0], ["Cu", "1b", 0, 0, 0.5], ["F", "2i", 0.165, 0.7674, 0.3056], ["F", "2i", 0.1597, 0.7892, 0.7218], ["F", "2i", 0.3056, 0.224, 0.4887], ["F", "2i", 0.3958, 0.2735, 0.9658]], "relaxed_in": "r²SCAN", "before_relaxation": {"source": "a calculated one from the Alexandria database", "space_group": "P-1", "cell": {"a": 5.055, "b": 5.232, "c": 7.168, "alpha": 86.22, "beta": 88.05, "gamma": 87.19}, "sites": [["Ag", "2i", 0.4823, 0.4843, 0.2707], ["Pb", "1a", 0, 0, 0], ["Cu", "1b", 0, 0, 0.5], ["F", "2i", 0.1873, 0.7996, 0.2954], ["F", "2i", 0.1963, 0.8101, 0.713], ["F", "2i", 0.2637, 0.2546, 0.4767], ["F", "2i", 0.3288, 0.3086, 0.9639]]}}, "values": {"formation_energy_eV_per_atom": -1.728, "energy_above_hull_meV_per_atom": 48, "cohesive_energy_eV_per_atom": 3.35, "band_gap_eV": 0.36, "gap_is_direct": false, "least_direct_gap_eV": 0.38, "density_g_per_cm3": 6.02, "volume_Å3_per_atom": 14.68, "magnetic_order": "antiferromagnetic", "kind_of_order_is_decided_in_this_method": true, "net_moment_μB_per_formula_unit": 0.0, "formation_energy_with_spin_orbit_eV_per_atom": -1.698, "band_gap_with_spin_orbit_eV": 0.35, "dimensions_of_bonding": 3, "is_polar": false, "nearest_neighbours_Å": {"Cu–F": 1.89, "Ag–F": 2.11, "Pb–F": 2.39}, "neighbours": {"Ag": "6 F (4 at 2.11 to 2.17 and 2 at 2.59 to 2.69 Å)", "Pb": "6 F (2 at 2.39, 2 at 2.48 and 2 at 2.51 Å)", "Cu": "6 F (2 at 1.89, 2 at 1.95 and 2 at 2.10 Å) [CuF₆ octahedron, uneven bonds, angles 84 to 96°]", "F1 and F2": "1 Cu at 1.95 to 2.10 Å, 1 Ag at 2.11 to 2.17 Å (Cu–F–Ag 126 to 143°) and 1 Pb at 2.48 to 2.51 Å", "F3": "1 Cu at 1.89 Å and 2 Ag at 2.11 and 2.69 Å", "F4": "2 Ag at 2.11 and 2.59 Å and 1 Pb at 2.39 Å"}, "shortest_distances_of_other_pairs_Å": {"Ag–Ag": 3.34, "Pb–Cu": 3.59, "Ag–Cu": 3.67, "Ag–Pb": 3.81}, "lowest_mixture_of_other_formulas": [{"formula": "Ag3CuF8", "space_group": "R-3m", "share_of_atoms": 0.6, "formation_energy_eV_per_atom": -1.467, "structure_is_by_analogy": true}, {"formula": "Pb2CuF6", "space_group": "P2_1/c", "share_of_atoms": 0.3, "formation_energy_eV_per_atom": -2.333, "structure_is_from": "our own calculations"}, {"formula": "AgPbF4", "space_group": "I4/mcm", "share_of_atoms": 0.1, "formation_energy_eV_per_atom": -1.962, "structure_is_from": "Alexandria"}], "energy_above_that_mixture_meV_per_atom": 48}, "notes_on_the_results": {"notes": ["Through its 6 F, Ag shares edges with 2 Ag, and corners with 4 Pb and 4 Cu. Through its 6 F, Pb shares edges with 2 Cu, and corners with 8 Ag. Through its 6 F, Cu shares edges with 2 Pb, and corners with 8 Ag.", "Spin–orbit coupling changes the gap by at most a third, and on average narrows the direct gaps by under a third of the least one, so the bands are taken not to be inverted by it.", "Without a U, the gap in r²SCAN of a compound with moments on an open d shell can be several times too narrow."]}, "run_times": {"relaxation_and_ground_state": ["The learned potential PET-MAD, first guess at the structure, which DFT may not use (12 atoms): 14 s on 4 vCPUs (Intel Xeon).", "r²SCAN single point, 2 runs (12 atoms): 20 s (112 k-points, light settings) and 24 s (60 k-points, spin-polarised) on 4 vCPUs (Intel Xeon).", "r²SCAN single point, 39 runs (spin-polarised): from 9 s (12 atoms, 120 k-points, light settings) to 41 s (24 atoms, 84 k-points, light settings) on 16 vCPUs (Intel Xeon), summing to 13 min.", "r²SCAN relaxation, 8 runs (spin-polarised): from 19 s (12 atoms, 112 k-points, 2 steps) to 2.4 min (12 atoms, 216 k-points, 16 steps) on 16 vCPUs (Intel Xeon), summing to 7.4 min.", "r²SCAN single point with band energies, 4 runs (24 atoms, spin-polarised): from 13 s (36 k-points, bands at 13 k-points) to 2.0 min (120 k-points, bands at 201 k-points) on 16 vCPUs (Intel Xeon), summing to 3.6 min.", "r²SCAN+SOC single point with band energies, 2 runs (24 atoms, 36 k-points): 1.9 min (with a search for the band edges over many further k-points) and 2.8 min (bands at 13 k-points) on 16 vCPUs (Intel Xeon).", "Together these used 7.7 vCPU-hours."]}}